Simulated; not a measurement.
{"formula": "ScFe2Ge2", "space_group": "Pbcm", "property": "Bader charges", "method": {"name": "r²SCAN, with Bader's analysis of the density", "program": "our DFT code", "known_error": "In our tests on over 100 crystals, our DFT code's and VASP's mean charges of an element differed by 0.01 e in the median, and by about 0.3 e at most, in perchlorates, where our DFT code's match a calculation with all the electrons."}, "notes": ["Sites are numbered by element in the order of the structure's list, and are given only where an element's atoms differ by 0.05 e or more.", "A Bader charge is not an oxidation state: in a salt it's usually smaller, and in an alloy it also counts how the atoms share the space.", "Our own script averages the atoms' charges, and gives any maximum of the density on a bond between two like atoms of a non-metal or metalloid to those atoms.", "The remaining notes are on the crystal's structure and ground state.", "r²SCAN puts the magnetic metals Cr, Fe and Co too low in energy beside many of their compounds, so one that has been made can seem unstable, most of all where that element is among its competing phases.", "r²SCAN can choose the wrong magnetic order, or give one to a crystal that really has none."], "caution": "The crystal's structure or ground state is in some doubt; see the notes after the results.", "structure": {"cell": {"a": 7.666, "b": 7.253, "c": 5.211}, "sites": [["Sc", "4d", 0.2451, 0.0939, 0.25], ["Fe", "4c", 0.6158, 0.25, 0], ["Fe", "4d", 0.1135, 0.4867, 0.25], ["Ge", "4c", 0.9505, 0.25, 0], ["Ge", "4d", 0.4134, 0.442, 0.25]], "relaxed_in": "r²SCAN", "starting_structure": "a guess, made by putting other elements into another crystal's structure, and relaxing or resizing it with learned potentials"}, "values": {"mean_charges_e": {"Sc": 1.55, "Fe": -0.09, "Ge": -0.69}, "charges_of_unlike_sites_e": {"Fe1": 0.07, "Fe2": -0.25, "Ge1": -0.52, "Ge2": -0.85}, "mean_basin_volumes_Å3": {"Sc": 10.6, "Fe": 13.3, "Ge": 17.6}}, "ground_state": {"method": "r²SCAN", "program": "our DFT code", "energy_above_hull_meV_per_atom": 42, "magnetic_order": "antiferromagnetic"}, "notes_on_the_results": {"notes": ["The remaining notes are on the crystal's structure and ground state.", "Another structure of this formula, one built by analogy with a form of YFe₂Ge₂, in space group I4/mmm, lies 22 meV per atom below the crystal.", "Calculated moments can open a gap as narrow as this crystal's in one that is really a metal, as r²SCAN's do in TaSe₂, though a real gap may also be wider."]}, "run_times": {"this_property": ["Our DFT code, r²SCAN single point with Bader charges (20 atoms, 175 k-points, spin-polarised): 2.6 min on 16 vCPUs (Intel Xeon)."]}}